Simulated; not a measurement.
{"series": "Core levels of the products of the adsorption of Si2Cl6 on hydroxylated crystalline oxides", "what_changes": "the oxide", "about": "These values are gathered from the members' own records, and the series may have further members that aren't given here. A pair of members is compared in the methods that have both. The methods disagree on it if two put it in opposite orders, each by more than any stated margin, and it's otherwise too close to tell if one is within that margin. Signs are counted likewise. A percentage is null where the mean size is within the margin. Agreement between methods doesn't show that they're right.", "quantities": [{"quantity": "Si 2p3/2 binding energy from the clean face's vacuum level, in eV", "methods_and_checks": ["Plane-wave PAW DFT in VASP 6.6.1, as the difference of total energies with and without a core hole, corrected on a surface for the hole's periodic images. Each functional takes the same structure, which r²SCAN+rVV10 in our DFT code relaxed, mostly from a learned potential's proposal. Each element's binding energies are tied to one measured line, so the functionals' agreement on their size shows little, and it's their changes between members that test them. The runs have a frozen core, and on our test molecules r²SCAN's 2p shifts of Al, Si, P and S were on average 6 to 7% larger than all-electron PySCF's, by up to 0.6 eV, and some metals' were off by as large a share or more. A small shift whose initial- and final-state parts nearly cancel can be off by a larger one. A member with unlike atoms of an element gives the sort that its note names. Unless the quantity names an element, that atom can be of another element from one member to the next, as the one that binds comes first. Outside metals each face has its own zero, its vacuum level, so a change of binding energy between faces includes that of their potentials, and spectra wouldn't show it as it stands. Members can differ in their site and coverage, and their own records have the known errors."], "members": [{"member": "hydroxylated wurtzite ZnO(0001), with 5.6 bridging OH per nm²", "note": "2p3/2 of Si in Cl5Si2, bonded to 2 Cl and Si, and to O of the surface; its own record has a doubt; its sort is unchecked against measurements", "r²SCAN": 105.69, "HSE06": 105.79, "PBEsol": 105.55}, {"member": "hydroxylated monoclinic HfO₂(-111), with 2.3 terminal OH and 2.3 bridging OH per nm²", "note": "2p3/2 of Si in Cl5Si2, bonded to 3 Cl and Si, and to O of the surface; its sort is unchecked against measurements", "r²SCAN": 107.56, "HSE06": 107.71, "PBEsol": 107.4}], "agreement": {"margin": 0.1, "all methods": {"on_each_member's_sign": {"agree": 2, "disagree": 0}, "on_each_pair's_order": {"agree": 1, "disagree": 0}}, "HSE06 against r²SCAN": {"on_each_member's_sign": {"agree": 2, "disagree": 0}, "on_each_pair's_order": {"agree": 1, "disagree": 0}, "mean_difference": 0.125, "mean_absolute_difference_as_percent_of_the_mean_size": 0.1, "mean_absolute_difference_in_changes_between_members_as_percent_of_their_mean_size": 2.7}, "PBEsol against r²SCAN": {"on_each_member's_sign": {"agree": 2, "disagree": 0}, "on_each_pair's_order": {"agree": 1, "disagree": 0}, "mean_difference": -0.15, "mean_absolute_difference_as_percent_of_the_mean_size": 0.1, "mean_absolute_difference_in_changes_between_members_as_percent_of_their_mean_size": 1.1}}}, {"quantity": "shift from free Si2Cl6's Si bonded to 3 Cl and Si, in eV", "methods_and_checks": ["Plane-wave PAW DFT in VASP 6.6.1, as the difference of total energies with and without a core hole, corrected on a surface for the hole's periodic images. Each functional takes the same structure, which r²SCAN+rVV10 in our DFT code relaxed, mostly from a learned potential's proposal. Each element's binding energies are tied to one measured line, so the functionals' agreement on their size shows little, and it's their changes between members that test them. The runs have a frozen core, and on our test molecules r²SCAN's 2p shifts of Al, Si, P and S were on average 6 to 7% larger than all-electron PySCF's, by up to 0.6 eV, and some metals' were off by as large a share or more. A small shift whose initial- and final-state parts nearly cancel can be off by a larger one. A member with unlike atoms of an element gives the sort that its note names. Unless the quantity names an element, that atom can be of another element from one member to the next, as the one that binds comes first. Outside metals each face has its own zero, its vacuum level, so a change of binding energy between faces includes that of their potentials, and spectra wouldn't show it as it stands. Members can differ in their site and coverage, and their own records have the known errors."], "members": [{"member": "hydroxylated wurtzite ZnO(0001), with 5.6 bridging OH per nm²", "note": "2p3/2 of Si in Cl5Si2, bonded to 2 Cl and Si, and to O of the surface; counted from free Si2Cl6's Si bonded to 3 Cl and Si; its own record has a doubt; its sort is unchecked against measurements", "r²SCAN": -3.5, "HSE06": -3.51, "PBEsol": -3.5}, {"member": "hydroxylated monoclinic HfO₂(-111), with 2.3 terminal OH and 2.3 bridging OH per nm²", "note": "2p3/2 of Si in Cl5Si2, bonded to 3 Cl and Si, and to O of the surface; counted from free Si2Cl6's Si bonded to 3 Cl and Si; its sort is unchecked against measurements", "r²SCAN": -1.63, "HSE06": -1.59, "PBEsol": -1.65}], "agreement": {"margin": 0.1, "all methods": {"on_each_member's_sign": {"agree": 2, "disagree": 0}, "on_each_pair's_order": {"agree": 1, "disagree": 0}}, "HSE06 against r²SCAN": {"on_each_member's_sign": {"agree": 2, "disagree": 0}, "on_each_pair's_order": {"agree": 1, "disagree": 0}, "mean_difference": 0.015, "mean_absolute_difference_as_percent_of_the_mean_size": 1.0, "mean_absolute_difference_in_changes_between_members_as_percent_of_their_mean_size": 2.7}, "PBEsol against r²SCAN": {"on_each_member's_sign": {"agree": 2, "disagree": 0}, "on_each_pair's_order": {"agree": 1, "disagree": 0}, "mean_difference": -0.01, "mean_absolute_difference_as_percent_of_the_mean_size": 0.4, "mean_absolute_difference_in_changes_between_members_as_percent_of_their_mean_size": 1.1}}}, {"quantity": "Cl 2p3/2 binding energy from the clean face's vacuum level, in eV", "methods_and_checks": ["Plane-wave PAW DFT in VASP 6.6.1, as the difference of total energies with and without a core hole, corrected on a surface for the hole's periodic images. Each functional takes the same structure, which r²SCAN+rVV10 in our DFT code relaxed, mostly from a learned potential's proposal. Each element's binding energies are tied to one measured line, so the functionals' agreement on their size shows little, and it's their changes between members that test them. The runs have a frozen core, and on our test molecules r²SCAN's 2p shifts of Al, Si, P and S were on average 6 to 7% larger than all-electron PySCF's, by up to 0.6 eV, and some metals' were off by as large a share or more. A small shift whose initial- and final-state parts nearly cancel can be off by a larger one. A member with unlike atoms of an element gives the sort that its note names. Unless the quantity names an element, that atom can be of another element from one member to the next, as the one that binds comes first. Outside metals each face has its own zero, its vacuum level, so a change of binding energy between faces includes that of their potentials, and spectra wouldn't show it as it stands. Members can differ in their site and coverage, and their own records have the known errors."], "members": [{"member": "hydroxylated wurtzite ZnO(0001), with 5.6 bridging OH per nm²", "note": "2p3/2 of Cl, bonded to Zn of the surface; its own record has a doubt; its sort is unchecked against measurements", "r²SCAN": 201.51, "HSE06": 201.45, "PBEsol": 201.56}, {"member": "hydroxylated monoclinic HfO₂(-111), with 2.3 terminal OH and 2.3 bridging OH per nm²", "note": "2p3/2 of Cl, bonded to Hf of the surface; its sort is unchecked against measurements", "r²SCAN": 202.72, "HSE06": 202.7, "PBEsol": 202.81}], "agreement": {"margin": 0.1, "all methods": {"on_each_member's_sign": {"agree": 2, "disagree": 0}, "on_each_pair's_order": {"agree": 1, "disagree": 0}}, "HSE06 against r²SCAN": {"on_each_member's_sign": {"agree": 2, "disagree": 0}, "on_each_pair's_order": {"agree": 1, "disagree": 0}, "mean_difference": -0.04, "mean_absolute_difference_as_percent_of_the_mean_size": 0.0, "mean_absolute_difference_in_changes_between_members_as_percent_of_their_mean_size": 3.3}, "PBEsol against r²SCAN": {"on_each_member's_sign": {"agree": 2, "disagree": 0}, "on_each_pair's_order": {"agree": 1, "disagree": 0}, "mean_difference": 0.07, "mean_absolute_difference_as_percent_of_the_mean_size": 0.0, "mean_absolute_difference_in_changes_between_members_as_percent_of_their_mean_size": 3.3}}}, {"quantity": "shift from free Si2Cl6's Cl bonded to Si, in eV", "methods_and_checks": ["Plane-wave PAW DFT in VASP 6.6.1, as the difference of total energies with and without a core hole, corrected on a surface for the hole's periodic images. Each functional takes the same structure, which r²SCAN+rVV10 in our DFT code relaxed, mostly from a learned potential's proposal. Each element's binding energies are tied to one measured line, so the functionals' agreement on their size shows little, and it's their changes between members that test them. The runs have a frozen core, and on our test molecules r²SCAN's 2p shifts of Al, Si, P and S were on average 6 to 7% larger than all-electron PySCF's, by up to 0.6 eV, and some metals' were off by as large a share or more. A small shift whose initial- and final-state parts nearly cancel can be off by a larger one. A member with unlike atoms of an element gives the sort that its note names. Unless the quantity names an element, that atom can be of another element from one member to the next, as the one that binds comes first. Outside metals each face has its own zero, its vacuum level, so a change of binding energy between faces includes that of their potentials, and spectra wouldn't show it as it stands. Members can differ in their site and coverage, and their own records have the known errors."], "members": [{"member": "hydroxylated wurtzite ZnO(0001), with 5.6 bridging OH per nm²", "note": "2p3/2 of Cl, bonded to Zn of the surface; counted from free Si2Cl6's Cl bonded to Si; its own record has a doubt; its sort is unchecked against measurements", "r²SCAN": -4.94, "HSE06": -5.01, "PBEsol": -4.86}, {"member": "hydroxylated monoclinic HfO₂(-111), with 2.3 terminal OH and 2.3 bridging OH per nm²", "note": "2p3/2 of Cl, bonded to Hf of the surface; counted from free Si2Cl6's Cl bonded to Si; its sort is unchecked against measurements", "r²SCAN": -3.73, "HSE06": -3.76, "PBEsol": -3.61}], "agreement": {"margin": 0.1, "all methods": {"on_each_member's_sign": {"agree": 2, "disagree": 0}, "on_each_pair's_order": {"agree": 1, "disagree": 0}}, "HSE06 against r²SCAN": {"on_each_member's_sign": {"agree": 2, "disagree": 0}, "on_each_pair's_order": {"agree": 1, "disagree": 0}, "mean_difference": -0.05, "mean_absolute_difference_as_percent_of_the_mean_size": 1.2, "mean_absolute_difference_in_changes_between_members_as_percent_of_their_mean_size": 3.3}, "PBEsol against r²SCAN": {"on_each_member's_sign": {"agree": 2, "disagree": 0}, "on_each_pair's_order": {"agree": 1, "disagree": 0}, "mean_difference": 0.1, "mean_absolute_difference_as_percent_of_the_mean_size": 2.3, "mean_absolute_difference_in_changes_between_members_as_percent_of_their_mean_size": 3.3}}}, {"quantity": "shift from the substrate's own line, of a surface atom that the species has changed, in eV", "methods_and_checks": ["Plane-wave PAW DFT in VASP 6.6.1, as the difference of total energies with and without a core hole, corrected on a surface for the hole's periodic images. Each functional takes the same structure, which r²SCAN+rVV10 in our DFT code relaxed, mostly from a learned potential's proposal. Each element's binding energies are tied to one measured line, so the functionals' agreement on their size shows little, and it's their changes between members that test them. The runs have a frozen core, and on our test molecules r²SCAN's 2p shifts of Al, Si, P and S were on average 6 to 7% larger than all-electron PySCF's, by up to 0.6 eV, and some metals' were off by as large a share or more. A small shift whose initial- and final-state parts nearly cancel can be off by a larger one. A member with unlike atoms of an element gives the sort that its note names. Unless the quantity names an element, that atom can be of another element from one member to the next, as the one that binds comes first. Outside metals each face has its own zero, its vacuum level, so a change of binding energy between faces includes that of their potentials, and spectra wouldn't show it as it stands. Members can differ in their site and coverage, and their own records have the known errors."], "members": [{"member": "hydroxylated wurtzite ZnO(0001), with 5.6 bridging OH per nm²", "note": "2p3/2 of surface Zn bonded to 3 O, and to Cl of the species; its own record has a doubt; its sort is unchecked against measurements. Its polar slab has a field that, by a PBEsol test of one ending, lowers the top's lines against the substrate's own by roughly 0.2 eV, which can be most of a shift.", "r²SCAN": 0.35, "HSE06": 0.39, "PBEsol": 0.29}, {"member": "hydroxylated monoclinic HfO₂(-111), with 2.3 terminal OH and 2.3 bridging OH per nm²", "note": "4f7/2 of surface Hf bonded to 6 O, and to Cl of the species; its sort is unchecked against measurements", "r²SCAN": 0.19, "HSE06": 0.23, "PBEsol": 0.16}], "agreement": {"margin": 0.1, "all methods": {"on_each_member's_sign": {"agree": 2, "disagree": 0}, "on_each_pair's_order": {"agree": 1, "disagree": 0}}, "HSE06 against r²SCAN": {"on_each_member's_sign": {"agree": 2, "disagree": 0}, "on_each_pair's_order": {"agree": 1, "disagree": 0}, "mean_difference": 0.04, "mean_absolute_difference_as_percent_of_the_mean_size": 14.8, "mean_absolute_difference_in_changes_between_members_as_percent_of_their_mean_size": 0.0}, "PBEsol against r²SCAN": {"on_each_member's_sign": {"agree": 2, "disagree": 0}, "on_each_pair's_order": {"agree": 1, "disagree": 0}, "mean_difference": -0.045, "mean_absolute_difference_as_percent_of_the_mean_size": 16.7, "mean_absolute_difference_in_changes_between_members_as_percent_of_their_mean_size": 18.8}}}]}